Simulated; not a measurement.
{"formula": "CsPbI3", "space_group": "Pnma", "property": "relaxed structure and ground state", "method": {"name": "BLYP", "program": "dft", "in_general": "The crystal is relaxed with density functional theory in a plane-wave PAW code, using BLYP, a GGA functional, with spin. DFT starts from a learned potential's guess (PET-MAD or PET-OMat) where that lies near the starting structure, and from the starting structure too where the guess goes far. A few collinear magnetic orders are tried wherever a moment survives, and the relaxation keeps the starting symmetry unless such an order lowers it. All this is at 0 K, for perfectly ordered crystals, without zero-point energy, spin–orbit coupling, a Hubbard U or long-range dispersion forces.", "caveats": ["Spin–orbit coupling, which is left out, may narrow this gap. In our tests on 186 insulators with lead, pooled over methods from PBE and r²SCAN to hybrids and G₀W₀, it took 0.3 eV off the gap in the median, and up to 1.4.", "Two forms have this group. This is the yellow one, and the black perovskite is calculated apart."]}, "values": {"volume_Å3_per_atom": 53.94, "density_g_per_cm3": 4.44, "formation_energy_eV_per_atom": -1.109, "band_gap_eV": 2.55, "least_direct_gap_eV": 2.55, "magnetic_order": "none"}, "structure": {"cell": {"a": 11.581, "b": 5.02, "c": 18.555}, "sites": [["Cs", "4c", 0.0603, 0.25, 0.1758], ["Pb", "4c", 0.3331, 0.25, 0.9424], ["I", "4c", 0.2153, 0.25, 0.7882], ["I", "4c", 0.3325, 0.25, 0.5064], ["I", "4c", 0.4881, 0.25, 0.1059]], "relaxed_in": "BLYP", "starting_structure": "a measured one from the Crystallography Open Database", "before_relaxation": {"space_group": "Pnma", "cell": {"a": 10.45, "b": 4.796, "c": 17.76}, "sites": [["Cs", "4c", 0.0843, 0.25, 0.1709], ["Pb", "4c", 0.3397, 0.25, 0.938], ["I", "4c", 0.2009, 0.25, 0.7872], ["I", "4c", 0.3367, 0.25, 0.5016], ["I", "4c", 0.4681, 0.25, 0.1145]]}}, "measured": ["Measured at 295 K: a = 10.450 Å, b = 4.796 Å and c = 17.760 Å (Straus et al., Journal of the American Chemical Society, 2019; COD 4127358). The relaxed volume is 21.2% larger. In the measured cell, the relaxed fractional coordinates put every atom within 0.27 Å of its measured place."], "notes_on_the_results": {"notes": ["Relaxed CsPbI₃: space group Pnma, 20 atoms in the primitive cell, 53.94 Å³ per atom, 4.44 g/cm³", "Neighbours: Cs has 8 I at 4.11 to 4.29 Å [1 more I at 5.12 Å]. Pb has 6 I (1 at 3.17, 4 at 3.37 and 1 at 3.52 Å) [PbI₆ octahedron, uneven bonds, angles 84 to 96°]. I1 has 1 Pb at 3.17 Å and 4 Cs (2 at 4.11 and 2 at 4.17 Å). I2 has 2 Pb at 3.37 Å (96° apart) and 3 Cs (2 at 4.21 and 1 at 4.29 Å). I3 has 3 Pb (2 at 3.37 and 1 at 3.52 Å) and 1 Cs at 4.14 Å.", "Formation energy: −1.109 eV per atom, from bcc Cs (space group Im-3m), fcc Pb (space group Fm-3m) and solid I₂ (space group Cmce).", "Magnetism: no moments survive from a start with parallel spins.", "Band gap (BLYP): 2.55 eV, direct, at a point near k = (0.44, 0, 0). The conduction bands are as low at the zone-boundary point k = (0.5, 0, 0.5), to within 0.01 eV. Spin–orbit coupling, which is left out, may narrow this gap. In our tests on 186 insulators with lead, pooled over methods from PBE and r²SCAN to hybrids and G₀W₀, it took 0.3 eV off the gap in the median, and up to 1.4. Here k is in the reciprocal axes of the conventional cell."]}, "run_times": {"this_calculation": ["BLYP single point (20 atoms, 12 k-points, spin-polarised): 43 s on 4 vCPUs (AMD EPYC).", "BLYP relaxation, 2 runs (20 atoms, 12 k-points): 21 s (2 steps) and 67 s (9 steps) on 4 vCPUs (AMD EPYC).", "BLYP relaxation (20 atoms, 42 k-points, 2 steps): 19 s on 16 vCPUs (AMD EPYC).", "BLYP single point with band energies, 3 runs (20 atoms, 12 k-points): from 18 s (bands at 28 k-points) to 65 s (bands at 22 k-points) on 16 vCPUs (Intel Xeon), summing to 1.9 min.", "Together these used 44 vCPU-minutes."]}}